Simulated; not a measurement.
{"conductor": "Pt2Si (space group I4/mmm)", "space_group": "I4/mmm (139)", "shape": "a free-standing wire along [110]", "atoms_in_the_bare_cut's_repeat": "Pt16Si8", "nominal_diameter_nm_at_r²SCAN's_lattice": 0.92, "series": ["The wires of Pt2Si (space group I4/mmm) along [110]"], "about": "The ballistic conductance counts the channels that are open along the current, with the atoms at rest. It's the most that this perfect periodic structure could pass, with ideal contacts, and isn't a resistivity: a real line conducts far less once it's longer than a mean free path, and roughness can scatter its surface's states most.", "method": "Plane-wave PAW DFT in VASP, in r²SCAN, PBEsol, RPBE and PBEsol+SOC, at 450 eV, with the datasets Si and Pt, about 11 Å of vacuum and no dipole correction. The structure is r²SCAN's, and in PBEsol and RPBE it's scaled evenly to that method's own bulk volume, without being relaxed again. PBEsol+SOC adds spin–orbit coupling to PBEsol's converged potential, without further self-consistency. The self-consistent run, which gives the work function, has a Gaussian smearing of 0.06 eV, and k-points that span 60 Å or more. In its fixed potential we took the bands and their slopes at 32 k-points in r²SCAN, on a mesh that is 3 times as fine near the Fermi level. Our own script then continued each level linearly across its cell of that mesh, found the chemical potential at 300 K, and averaged the number of open channels over the electrons' energies. The bulk's values are calculated likewise, along the same direction. The nominal diameter and cross-section are those of a cylinder that holds the conductor's atoms at the bulk's mean volume for an atom. The excess energy is at 0 K, over as much of the bulk crystal as its atoms make. 1 fΩ m² is 10⁻¹⁵ Ω m², and one quantum is 77.5 µS.", "structure_found_by": "Of the round cuts of about this diameter through the crystal, we took the one that breaks the fewest bonds for its girth and keeps near the formula, by a count of bonds and not by DFT. It keeps r²SCAN's bulk lattice along its axis, in the shortest repeat. PBEsol relaxed all its atoms, both as cut and from a shaken start with no symmetry. The shaken one ended no lower, to within 8 meV, so r²SCAN then relaxed the other. Longer repeats and other packings weren't searched, so it needn't be the lowest form, and a real wire might reconstruct or break up. r²SCAN's relaxation has 0.1 eV of smearing, and k-points that span 80 Å or more. With those it also tried a start with parallel moments and one with mixed signs. No moment of 0.1 μB stayed that lowers the cell by 3 meV, so the final runs start with no spin. r²SCAN was also searched again with its final run's settings, from parallel and mixed moments, and the lowest settled state is taken if it's over 3 meV lower, in that method alone and with no further relaxation.", "tests": "Our sums gave free electrons' exact conductance within 1% in one, two and three dimensions, but they can miscount at a node or a small gap, usually upwards, unless the mesh there is very fine. Several metals' bulk conductances are within about 1% of those that a second code, our DFT code, gave by another method, and CoSi's and CuAl2's within 3%. A finer mesh moved most tested bulks' by at most about 1%. In six wires, of Cu, Ru, Mo, NiAl, CoSi and NbAs, a cutoff of 600 eV, 5 Å more vacuum or denser k-points in the self-consistent run moved r²SCAN's conductance by at most 1.3%, its excess energy by 0.2% and its work function by 0.09 eV (2%). Two other settings matter more. ", "lab_check": "The conductance hasn't been checked against measurements. The work functions missed our check, on 24 clean faces of ten elements, in films of 1.5 nm or more, against Derry, Kern and Worth's recommended values (as arXiv:1902.07811 quotes them). On average r²SCAN's were 0.28 eV (5.9%) off, PBEsol's 0.20 eV (4.2%) and RPBE's 0.41 eV (8.7%), mostly too low, where our mark was 5%. Their changes between faces were 38 to 43% off, against a mark of 35%, though about 89% had the right sign.", "doubts": ["Some of these results are doubtful; see the notes after them."], "results": {"r²SCAN": {"ballistic_conductance_along": {"[110]": {"in_quanta_of_2e2_over_h": 0.655, "per_area_of_the_cross_section_per_fOhm_m2": 0.0762, "the_bulk's_per_fOhm_m2": 0.539, "over_the_bulk's": 0.141, "quanta_with_the_chemical_potential_shifted_by_eV": {"-0.2": 3.83, "-0.1": 2.31, "+0.1": 3.31, "+0.2": 4.04}, "conductivity_over_the_bulk's_if_all_states_had_one_lifetime": 0.0377}}, "gap_eV": 0.08, "density_of_states_at_the_chemical_potential_per_eV_and_atom_of_the_conductor": 0.127, "the_bulk's_density_of_states": 0.236, "work_function_eV": 4.97, "excess_energy_eV_per_atom": 0.735, "excess_energy_per_nominal_surface_J_m2": 1.75}, "PBEsol": {"lengths_scaled_by": 0.9962, "ballistic_conductance_along": {"[110]": {"in_quanta_of_2e2_over_h": 1.34, "per_area_of_the_cross_section_per_fOhm_m2": 0.157, "the_bulk's_per_fOhm_m2": 0.541, "over_the_bulk's": 0.29, "quanta_with_the_chemical_potential_shifted_by_eV": {"-0.2": 3.95, "-0.1": 2.8, "+0.1": 3.63, "+0.2": 4.08}, "conductivity_over_the_bulk's_if_all_states_had_one_lifetime": 0.0889}}, "density_of_states_at_the_chemical_potential_per_eV_and_atom_of_the_conductor": 0.23, "the_bulk's_density_of_states": 0.248, "work_function_eV": 5.04, "excess_energy_eV_per_atom": 0.789, "excess_energy_per_nominal_surface_J_m2": 1.89}, "RPBE": {"lengths_scaled_by": 1.0118, "ballistic_conductance_along": {"[110]": {"in_quanta_of_2e2_over_h": 0.558, "per_area_of_the_cross_section_per_fOhm_m2": 0.0634, "the_bulk's_per_fOhm_m2": 0.533, "over_the_bulk's": 0.119, "quanta_with_the_chemical_potential_shifted_by_eV": {"-0.2": 3.67, "-0.1": 2.55, "+0.1": 3.09, "+0.2": 3.99}, "conductivity_over_the_bulk's_if_all_states_had_one_lifetime": 0.0345}}, "gap_eV": 0.09, "density_of_states_at_the_chemical_potential_per_eV_and_atom_of_the_conductor": 0.12, "the_bulk's_density_of_states": 0.258, "work_function_eV": 4.84, "excess_energy_eV_per_atom": 0.569, "excess_energy_per_nominal_surface_J_m2": 1.33}, "PBEsol+SOC": {"lengths_scaled_by": 0.9962, "ballistic_conductance_along": {"[110]": {"in_quanta_of_2e2_over_h": 1.08, "per_area_of_the_cross_section_per_fOhm_m2": 0.127, "the_bulk's_per_fOhm_m2": 0.515, "over_the_bulk's": 0.247, "quanta_with_the_chemical_potential_shifted_by_eV": {"-0.2": 3.2, "-0.1": 2.16, "+0.1": 2.27, "+0.2": 4.31}, "conductivity_over_the_bulk's_if_all_states_had_one_lifetime": 0.0652}}, "gap_eV": 0.04, "density_of_states_at_the_chemical_potential_per_eV_and_atom_of_the_conductor": 0.233, "the_bulk's_density_of_states": 0.263}}, "agreement_on_the_conductance_per_area": {"[110]": {"range_across_methods_as_percent_of_their_mean": 88, "it_is": "below the bulk's in every method"}}, "inside_the_wire": {"about": "In r²SCAN. The shares of the conductance along [110] weigh each state by its projections on the atoms' spheres, which favour d orbitals.", "a_bond_joins_atoms_of_the_ideal_cut_within_A": 2.97, "percent_of_the_bulk's_bonds_lost": 23, "mean_change_in_a_bond's_length_percent": -1.2, "widest_distance_across_between_nuclei_A": 8.2, "percent_of_atoms_that_lost_a_bond": 75, "percent_of_the_conductance_on_those": 63}, "structure_in_r²SCAN": {"repeat_A": [[5.5815, 0.0, 0.0]], "currents'_directions": {"[110]": [1.0, 0.0, 0.0]}, "atoms_A": [["Si", 0.0, 4.975, 7.072], ["Pt", 4.186, 6.328, 8.617], ["Pt", 1.395, 6.328, 8.617], ["Pt", 4.186, 3.622, 8.617], ["Pt", 1.395, 3.622, 8.617], ["Si", 2.791, 4.975, 10.162], ["Si", 2.791, 2.158, 7.2], ["Si", 2.791, 7.792, 7.2], ["Pt", 1.373, 3.443, 5.765], ["Pt", 4.209, 3.443, 5.765], ["Pt", 4.209, 6.507, 5.765], ["Pt", 1.373, 6.507, 5.765], ["Si", 0.0, 7.792, 10.034], ["Si", 0.0, 2.158, 10.034], ["Pt", 4.163, 6.507, 11.468], ["Pt", 1.418, 6.507, 11.469], ["Pt", 1.418, 3.443, 11.469], ["Pt", 4.163, 3.443, 11.469], ["Pt", 4.186, 9.063, 8.617], ["Pt", 1.395, 0.887, 8.617], ["Pt", 1.395, 9.063, 8.617], ["Pt", 4.186, 0.887, 8.617], ["Si", 2.791, 4.975, 4.713], ["Si", 0.0, 4.975, 12.521]]}, "notes_on_the_results": {"doubts": ["In r²SCAN, RPBE and PBEsol+SOC it has a gap, so only thermal carriers conduct, and their number is very unsure, as these functionals usually underestimate gaps. The work function is then counted from within that gap.", "In PBEsol the conductance changes by over half within 0.1 eV of the chemical potential, so a small error in the levels would move it much."]}, "run_times": ["r²SCAN relaxation of a bulk crystal, in VASP, 2 runs (3 atoms): 96 to 104 s each on 16 vCPUs (AMD EPYC, Intel Xeon).", "r²SCAN bands of a bulk crystal, in VASP (3 atoms): 668 s on 32 vCPUs (AMD EPYC).", "PBEsol relaxation of a bulk crystal, in VASP, 2 runs (3 atoms): 15 to 35 s each on 16 vCPUs (AMD EPYC).", "PBEsol bands of a bulk crystal, in VASP (3 atoms): 210 s on 32 vCPUs (AMD EPYC).", "RPBE relaxation of a bulk crystal, in VASP, 2 runs (3 atoms): 19 to 112 s each on 16 vCPUs (AMD EPYC, Intel Xeon).", "RPBE bands of a bulk crystal, in VASP (3 atoms): 232 s on 32 vCPUs (Intel Xeon).", "PBEsol bands with spin–orbit coupling of a bulk crystal, in VASP (3 atoms): 2,504 s on 32 vCPUs (AMD EPYC).", "PBEsol relaxation of a wire, in VASP, 2 runs (24 atoms): 337 to 438 s each on 32 vCPUs (AMD EPYC).", "r²SCAN relaxation of a wire, in VASP (24 atoms): 481 s on 32 vCPUs (AMD EPYC).", "r²SCAN single point of a wire, in VASP, 4 runs (24 atoms): 645 to 1,574 s each on 32 vCPUs (AMD EPYC).", "r²SCAN bands of a wire, in VASP (24 atoms): 1,161 s on 32 vCPUs (AMD EPYC).", "r²SCAN single point of a bulk crystal, in VASP (3 atoms): 176 s on 16 vCPUs (AMD EPYC).", "PBEsol bands of a wire, in VASP (24 atoms): 1,050 s on 32 vCPUs (AMD EPYC).", "PBEsol single point of a bulk crystal, in VASP (3 atoms): 48 s on 16 vCPUs (AMD EPYC).", "RPBE bands of a wire, in VASP (24 atoms): 893 s on 32 vCPUs (Intel Xeon).", "RPBE single point of a bulk crystal, in VASP (3 atoms): 72 s on 16 vCPUs (Intel Xeon).", "PBEsol bands with spin–orbit coupling of a wire, in VASP (24 atoms): 1,879 s on 32 vCPUs (AMD EPYC)."]}